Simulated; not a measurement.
{"material": "amorphous Si₀.₆Nb₀.₄O₁.₆N₀.₄ on GaN", "family": "amorphous insulators on GaN and silicon carbide", "design": {"channel": "GaN", "host": "Si", "guest": "Nb", "share": 0.4, "nitrogen": 0.2}, "what": "one periodic stack of amorphous Si₀.₆Nb₀.₄O₁.₆N₀.₄ and GaN(0001), with two interfaces", "formula": "Ga120Nb16H18N138O70Si24", "method": "Quenched from the melt with the learned potential PET-MAD, and partly relaxed in r²SCAN with the channel's inner planes held. The barriers use this stack's line-up, HSE06 edges for the channel, and dielectric-dependent PBE0 edges for the vibrating glass. The channel is two mirrored halves, whose backs are capped with hydrogen and face each other across a gap.", "check_against_measurements": {"summary": "Barriers for holes were compared with 18 photoemission values from three groups, mostly of simple oxides on GaN. A change of insulator within one group's values was 0.63 eV off, against 1.03 eV for predicting no change, but among the metal oxides alone it was hardly better than predicting no change. Barriers for electrons failed the same check (1.6 eV off, no better than no change), and oxynitrides, the interface's own dipole and the other properties are unchecked.", "properties": {"barrier for holes": {"bar": "missed, with an error in a change of 0.63 eV, where 0.5 was allowed and predicting no change gives 1.03", "least_change_taken_as_resolved": "0.65 eV"}}, "failed": {"barrier for electrons": "an error in a change of 1.63 eV, against a bar of 0.50 and 1.60 for predicting no change"}}, "known_limit": "Against 12 measured cases on GaN and SiC, ten of this method's conduction edges were within about 0.8 eV, as often high as low. MgO's was about 3 eV too low, and that of an oxide of Al and Ti 1.5 eV too high. So a change in the barrier for electrons between insulators was no better than predicting none.", "caveats": ["By our own rule, a cell is partly crystallised if its cations' strongest Bragg peak is over half a perfect crystal's. Glassy ones have 0.15 to 0.4 of it, and some lie between.", "The hybrid's gaps of these glasses can miss those of real films by about 2 eV either way. Silica's is 9.9 eV against a measured 8.9 (Afanas'ev and Stesmans, 2000), and MgO's barriers on GaN are 2.3 eV for holes and 0.1 for electrons, against a measured 1.2 and 2.8 (Supardan and colleagues, 2019)."], "against_photoemission": "This very pair wasn't compared. In the check's SiO₂ on GaN, the barrier for holes is within 0.1 eV of the median of 2 series of measurements (whose values span 1.2 eV). Nitrogen moves the valence edge, and this design may miss by another amount.", "quench_ps": 13.8, "partly_crystallised": false, "strongest_bragg_peak_of_the_cations": 0.238, "barriers_ev": {"electrons": 0.969, "holes": 1.072}, "r2scan_gap_at_one_k_point_ev": 1.73, "largest_force_left_ev_angstrom": 0.102, "structure_from_learned_potential": {"lattice_angstrom": [[9.567, 5.524, 0.0], [-9.567, 5.524, 0.0], [0.0, 0.0, 47.462]], "sites_fractional": [["Ga", 0.0013, 0.5022, 0.591], ["Ga", 0.1615, 0.8311, 0.5919], ["Ga", 0.0112, 0.0095, 0.5942], ["Ga", 0.1667, 0.3393, 0.5892], ["Ga", 0.3338, 0.6731, 0.5905], ["Ga", 0.3375, 0.1723, 0.5881], ["Ga", 0.4936, 0.4996, 0.5891], ["Ga", 0.6659, 0.8348, 0.5901], ["Ga", 0.5005, 0.0031, 0.5866], ["Ga", 0.6702, 0.3338, 0.5916], ["Ga", 0.8231, 0.6647, 0.5916], ["Ga", 0.83, 0.1624, 0.5907], ["N", 0.1658, 0.6695, 0.5772], ["N", 0.3276, 0.9983, 0.5775], ["N", 0.1689, 0.1731, 0.5767], ["N", 0.3335, 0.5067, 0.5766], ["N", 0.5018, 0.8351, 0.5761], ["N", 0.5076, 0.341, 0.5771], ["N", 0.6598, 0.6663, 0.5767], ["N", 0.8388, 0.9976, 0.5786], ["N", 0.668, 0.1699, 0.5758], ["N", 0.8349, 0.504, 0.5786], ["N", 0.9948, 0.8334, 0.5796], ["N", 0.9961, 0.3332, 0.5778], ["Ga", 0.1665, 0.6672, 0.5363], ["Ga", 0.3316, 0.9989, 0.536], ["Ga", 0.1657, 0.1668, 0.5361], ["Ga", 0.3336, 0.5012, 0.5357], ["Ga", 0.5004, 0.8327, 0.5356], ["Ga", 0.5021, 0.3349, 0.5359], ["Ga", 0.666, 0.6669, 0.5359], ["Ga", 0.8347, 0.9995, 0.537], ["Ga", 0.6678, 0.168, 0.5356], ["Ga", 0.8337, 0.5007, 0.537], ["Ga", 0.999, 0.8337, 0.5375], ["Ga", 0.999, 0.3333, 0.5365], ["N", 0.0, 0.5, 0.523], ["N", 0.1667, 0.8333, 0.523], ["N", 0.0, 0.0, 0.523], ["N", 0.1667, 0.3333, 0.523], ["N", 0.3333, 0.6667, 0.523], ["N", 0.3333, 0.1667, 0.523], ["N", 0.5, 0.5, 0.523], ["N", 0.6667, 0.8333, 0.523], ["N", 0.5, 0.0, 0.523], ["N", 0.6667, 0.3333, 0.523], ["N", 0.8333, 0.6667, 0.523], ["N", 0.8333, 0.1667, 0.523], ["Ga", 0.0, 0.5, 0.4817], ["Ga", 0.1667, 0.8333, 0.4817], ["Ga", 0.0, 0.0, 0.4817], ["Ga", 0.1667, 0.3333, 0.4817], ["Ga", 0.3333, 0.6667, 0.4817], ["Ga", 0.3333, 0.1667, 0.4817], ["Ga", 0.5, 0.5, 0.4817], ["Ga", 0.6667, 0.8333, 0.4817], ["Ga", 0.5, 0.0, 0.4817], ["Ga", 0.6667, 0.3333, 0.4817], ["Ga", 0.8333, 0.6667, 0.4817], ["Ga", 0.8333, 0.1667, 0.4817], ["N", 0.1667, 0.6667, 0.4682], ["N", 0.3333, 1.0, 0.4682], ["N", 0.1667, 0.1667, 0.4682], ["N", 0.3333, 0.5, 0.4682], ["N", 0.5, 0.8333, 0.4682], ["N", 0.5, 0.3333, 0.4682], ["N", 0.6667, 0.6667, 0.4682], ["N", 0.8333, 1.0, 0.4682], ["N", 0.6667, 0.1667, 0.4682], ["N", 0.8333, 0.5, 0.4682], ["N", 0.0, 0.8333, 0.4682], ["N", 1.0, 0.3333, 0.4682], ["Ga", 0.1667, 0.6667, 0.427], ["Ga", 0.3333, 1.0, 0.427], ["Ga", 0.1667, 0.1667, 0.427], ["Ga", 0.3333, 0.5, 0.427], ["Ga", 0.5, 0.8333, 0.427], ["Ga", 0.5, 0.3333, 0.427], ["Ga", 0.6667, 0.6667, 0.427], ["Ga", 0.8333, 1.0, 0.427], ["Ga", 0.6667, 0.1667, 0.427], ["Ga", 0.8333, 0.5, 0.427], ["Ga", 0.0, 0.8333, 0.427], ["Ga", 1.0, 0.3333, 0.427], ["N", 0.0, 0.5, 0.4135], ["N", 0.1667, 0.8333, 0.4135], ["N", 0.0, 0.0, 0.4135], ["N", 0.1667, 0.3333, 0.4135], ["N", 0.3333, 0.6667, 0.4135], ["N", 0.3333, 0.1667, 0.4135], ["N", 0.5, 0.5, 0.4135], ["N", 0.6667, 0.8333, 0.4135], ["N", 0.5, 0.0, 0.4135], ["N", 0.6667, 0.3333, 0.4135], ["N", 0.8333, 0.6667, 0.4135], ["N", 0.8333, 0.1667, 0.4135], ["Ga", 0.0, 0.5, 0.3723], ["Ga", 0.1667, 0.8333, 0.3723], ["Ga", 0.0, 0.0, 0.3723], ["Ga", 0.1667, 0.3333, 0.3723], ["Ga", 0.3333, 0.6667, 0.3723], ["Ga", 0.3333, 0.1667, 0.3723], ["Ga", 0.5, 0.5, 0.3723], ["Ga", 0.6667, 0.8333, 0.3723], ["Ga", 0.5, 0.0, 0.3723], ["Ga", 0.6667, 0.3333, 0.3723], ["Ga", 0.8333, 0.6667, 0.3723], ["Ga", 0.8333, 0.1667, 0.3723], ["N", 0.1667, 0.6667, 0.3588], ["N", 0.3333, 1.0, 0.3588], ["N", 0.1667, 0.1667, 0.3588], ["N", 0.3333, 0.5, 0.3588], ["N", 0.5, 0.8333, 0.3588], ["N", 0.5, 0.3333, 0.3588], ["N", 0.6667, 0.6667, 0.3588], ["N", 0.8333, 1.0, 0.3588], ["N", 0.6667, 0.1667, 0.3588], ["N", 0.8333, 0.5, 0.3588], ["N", 0.0, 0.8333, 0.3588], ["N", 1.0, 0.3333, 0.3588], ["H", 0.3333, 1.0, 0.3373], ["H", 0.1667, 0.1667, 0.3373], ["H", 0.3333, 0.5, 0.3373], ["H", 0.5, 0.8333, 0.3373], ["H", 0.6667, 0.6667, 0.3373], ["H", 0.6667, 0.1667, 0.3373], ["H", 0.8333, 0.5, 0.3373], ["H", 0.0, 0.8333, 0.3373], ["H", 1.0, 0.3333, 0.3373], ["Ga", 0.9963, 0.4986, 0.0001], ["Ga", 0.1692, 0.8331, 0.9964], ["Ga", 0.9933, 0.0032, 0.9974], ["Ga", 0.1717, 0.338, 0.997], ["Ga", 0.3327, 0.6673, 0.0062], ["Ga", 0.3273, 0.1624, 0.9995], ["Ga", 0.5039, 0.5, 0.0011], ["Ga", 0.6623, 0.8305, 0.9995], ["Ga", 0.5002, 0.0017, 0.0025], ["Ga", 0.6627, 0.3286, 0.0016], ["Ga", 0.8373, 0.6695, 0.0016], ["Ga", 0.8349, 0.1718, 0.9977], ["N", 0.1655, 0.6675, 0.0136], ["N", 0.3301, 0.9979, 0.0134], ["N", 0.1627, 0.1681, 0.012], ["N", 0.3374, 0.5022, 0.0134], ["N", 0.4988, 0.833, 0.0146], ["N", 0.4934, 0.3276, 0.0138], ["N", 0.6689, 0.6688, 0.0142], ["N", 0.8262, 0.0005, 0.0125], ["N", 0.6687, 0.1664, 0.0145], ["N", 0.8312, 0.499, 0.0146], ["N", 0.0049, 0.8399, 0.0116], ["N", 0.0051, 0.3355, 0.0123], ["Ga", 0.1651, 0.6673, 0.0551], ["Ga", 0.3321, 0.9995, 0.0544], ["Ga", 0.1657, 0.1668, 0.0536], ["Ga", 0.3334, 0.4984, 0.0552], ["Ga", 0.5015, 0.8343, 0.0558], ["Ga", 0.4989, 0.3317, 0.0548], ["Ga", 0.6672, 0.6674, 0.0549], ["Ga", 0.8326, 0.0006, 0.0538], ["Ga", 0.6682, 0.1671, 0.055], ["Ga", 0.8331, 0.4998, 0.0551], ["Ga", 0.0017, 0.8355, 0.0537], ["Ga", 0.0009, 0.3332, 0.0538], ["N", 0.0, 0.5, 0.0682], ["N", 0.1667, 0.8333, 0.0682], ["N", 0.0, 0.0, 0.0682], ["N", 0.1667, 0.3333, 0.0682], ["N", 0.3333, 0.6667, 0.0682], ["N", 0.3333, 0.1667, 0.0682], ["N", 0.5, 0.5, 0.0682], ["N", 0.6667, 0.8333, 0.0682], ["N", 0.5, 0.0, 0.0682], ["N", 0.6667, 0.3333, 0.0682], ["N", 0.8333, 0.6667, 0.0682], ["N", 0.8333, 0.1667, 0.0682], ["Ga", 0.0, 0.5, 0.1094], ["Ga", 0.1667, 0.8333, 0.1094], ["Ga", 0.0, 0.0, 0.1094], ["Ga", 0.1667, 0.3333, 0.1094], ["Ga", 0.3333, 0.6667, 0.1094], ["Ga", 0.3333, 0.1667, 0.1094], ["Ga", 0.5, 0.5, 0.1094], ["Ga", 0.6667, 0.8333, 0.1094], ["Ga", 0.5, 0.0, 0.1094], ["Ga", 0.6667, 0.3333, 0.1094], ["Ga", 0.8333, 0.6667, 0.1094], ["Ga", 0.8333, 0.1667, 0.1094], ["N", 0.1667, 0.6667, 0.1229], ["N", 0.3333, 1.0, 0.1229], ["N", 0.1667, 0.1667, 0.1229], ["N", 0.3333, 0.5, 0.1229], ["N", 0.5, 0.8333, 0.1229], ["N", 0.5, 0.3333, 0.1229], ["N", 0.6667, 0.6667, 0.1229], ["N", 0.8333, 1.0, 0.1229], ["N", 0.6667, 0.1667, 0.1229], ["N", 0.8333, 0.5, 0.1229], ["N", 0.0, 0.8333, 0.1229], ["N", 1.0, 0.3333, 0.1229], ["Ga", 0.1667, 0.6667, 0.1642], ["Ga", 0.3333, 1.0, 0.1642], ["Ga", 0.1667, 0.1667, 0.1642], ["Ga", 0.3333, 0.5, 0.1642], ["Ga", 0.5, 0.8333, 0.1642], ["Ga", 0.5, 0.3333, 0.1642], ["Ga", 0.6667, 0.6667, 0.1642], ["Ga", 0.8333, 1.0, 0.1642], ["Ga", 0.6667, 0.1667, 0.1642], ["Ga", 0.8333, 0.5, 0.1642], ["Ga", 0.0, 0.8333, 0.1642], ["Ga", 1.0, 0.3333, 0.1642], ["N", 0.0, 0.5, 0.1776], ["N", 0.1667, 0.8333, 0.1776], ["N", 0.0, 0.0, 0.1776], ["N", 0.1667, 0.3333, 0.1776], ["N", 0.3333, 0.6667, 0.1776], ["N", 0.3333, 0.1667, 0.1776], ["N", 0.5, 0.5, 0.1776], ["N", 0.6667, 0.8333, 0.1776], ["N", 0.5, 0.0, 0.1776], ["N", 0.6667, 0.3333, 0.1776], ["N", 0.8333, 0.6667, 0.1776], ["N", 0.8333, 0.1667, 0.1776], ["Ga", 0.0, 0.5, 0.2189], ["Ga", 0.1667, 0.8333, 0.2189], ["Ga", 0.0, 0.0, 0.2189], ["Ga", 0.1667, 0.3333, 0.2189], ["Ga", 0.3333, 0.6667, 0.2189], ["Ga", 0.3333, 0.1667, 0.2189], ["Ga", 0.5, 0.5, 0.2189], ["Ga", 0.6667, 0.8333, 0.2189], ["Ga", 0.5, 0.0, 0.2189], ["Ga", 0.6667, 0.3333, 0.2189], ["Ga", 0.8333, 0.6667, 0.2189], ["Ga", 0.8333, 0.1667, 0.2189], ["N", 0.1667, 0.6667, 0.2324], ["N", 0.3333, 1.0, 0.2324], ["N", 0.1667, 0.1667, 0.2324], ["N", 0.3333, 0.5, 0.2324], ["N", 0.5, 0.8333, 0.2324], ["N", 0.5, 0.3333, 0.2324], ["N", 0.6667, 0.6667, 0.2324], ["N", 0.8333, 1.0, 0.2324], ["N", 0.6667, 0.1667, 0.2324], ["N", 0.8333, 0.5, 0.2324], ["N", 0.0, 0.8333, 0.2324], ["N", 1.0, 0.3333, 0.2324], ["H", 0.3333, 1.0, 0.2539], ["H", 0.1667, 0.1667, 0.2539], ["H", 0.3333, 0.5, 0.2539], ["H", 0.5, 0.8333, 0.2539], ["H", 0.6667, 0.6667, 0.2539], ["H", 0.6667, 0.1667, 0.2539], ["H", 0.8333, 0.5, 0.2539], ["H", 0.0, 0.8333, 0.2539], ["H", 1.0, 0.3333, 0.2539], ["N", 0.5239, 0.1432, 0.8128], ["O", 0.6781, 0.6424, 0.7587], ["O", 0.3863, 0.9857, 0.9144], ["O", 0.032, 0.1972, 0.7093], ["O", 0.1254, 0.8459, 0.7673], ["O", 0.9741, 0.1225, 0.9079], ["Si", 0.5829, 0.6596, 0.8518], ["O", 0.8151, 0.4058, 0.9191], ["O", 0.4454, 0.8866, 0.7806], ["Nb", 0.7364, 0.2058, 0.6525], ["Nb", 0.6956, 0.4998, 0.9463], ["O", 0.79, 0.2043, 0.7184], ["Nb", 0.6269, 0.1988, 0.7308], ["O", 0.2819, 0.2968, 0.6671], ["O", 0.1697, 0.1061, 0.7468], ["N", 0.0867, 0.0375, 0.6321], ["Si", 0.7574, 0.2721, 0.942], ["O", 0.1938, 0.3801, 0.9057], ["O", 0.1969, 0.8843, 0.7148], ["O", 0.2427, 0.0875, 0.897], ["Nb", 0.2928, 0.8603, 0.7552], ["O", 0.5085, 0.9917, 0.9649], ["N", 0.2687, 0.3857, 0.7363], ["Nb", 0.6038, 0.3107, 0.7879], ["N", 0.2598, 0.5308, 0.6758], ["O", 0.7624, 0.4681, 0.803], ["N", 0.2974, 0.1556, 0.8401], ["O", 0.3722, 0.2154, 0.6251], ["O", 0.7853, 0.8622, 0.9177], ["Si", 0.1191, 0.2178, 0.7396], ["N", 0.1816, 0.8138, 0.9561], ["O", 0.2648, 0.6938, 0.739], ["O", 0.069, 0.6345, 0.9108], ["O", 0.1914, 0.3782, 0.6266], ["N", 0.0775, 0.0906, 0.8038], ["Si", 0.1796, 0.2086, 0.8303], ["O", 0.6501, 0.3621, 0.7459], ["O", 0.2915, 0.0552, 0.788], ["O", 0.6587, 0.5373, 0.9085], ["O", 0.1302, 0.8091, 0.6324], ["O", 0.2206, 0.6102, 0.8163], ["Si", 0.096, 0.9124, 0.6512], ["O", 0.479, 0.622, 0.721], ["Nb", 0.458, 0.8841, 0.8749], ["Nb", 0.4921, 0.8631, 0.6501], ["O", 0.3291, 0.8371, 0.673], ["O", 0.7499, 0.6376, 0.628], ["O", 0.7409, 0.7026, 0.8387], ["Nb", 0.5973, 0.0156, 0.8026], ["O", 0.5169, 0.0023, 0.6248], ["Si", 0.3015, 0.4383, 0.6518], ["N", 0.7554, 0.4661, 0.8647], ["Nb", 0.3881, 0.0174, 0.6941], ["O", 0.6992, 0.3202, 0.6296], ["Si", 0.3411, 0.0463, 0.8217], ["Si", 0.9304, 0.0562, 0.7843], ["O", 0.4716, 0.6421, 0.8278], ["Nb", 0.2223, 0.9837, 0.9334], ["Si", 0.2469, 0.1647, 0.6469], ["Si", 0.5207, 0.0014, 0.9321], ["O", 0.6079, 0.7831, 0.9622], ["O", 0.7815, 0.0362, 0.7959], ["Nb", 0.8316, 0.5907, 0.8352], ["N", 0.926, 0.9122, 0.7681], ["Nb", 0.4768, 0.5086, 0.759], ["N", 0.2946, 0.7374, 0.8662], ["Si", 0.0606, 0.2605, 0.8885], ["O", 0.9124, 0.3114, 0.6738], ["Nb", 0.9403, 0.4898, 0.8863], ["Si", 0.6022, 0.438, 0.881], ["Si", 0.1235, 0.0016, 0.7762], ["Si", 0.3578, 0.1407, 0.8732], ["Si", 0.2715, 0.4738, 0.9336], ["O", 0.9937, 0.8377, 0.6774], ["N", 0.0167, 0.6391, 0.8447], ["O", 0.0603, 0.6528, 0.6869], ["N", 0.4701, 0.3657, 0.7806], ["O", 0.9955, 0.1924, 0.7622], ["O", 0.9506, 0.0284, 0.9612], ["O", 0.3799, 0.5721, 0.7803], ["N", 0.3347, 0.7103, 0.6298], ["N", 0.8008, 0.1272, 0.6292], ["O", 0.0397, 0.5288, 0.6298], ["O", 0.0346, 0.9194, 0.924], ["Nb", 0.5897, 0.75, 0.924], ["O", 0.625, 0.792, 0.6305], ["O", 0.5649, 0.0519, 0.674], ["O", 0.0541, 0.4343, 0.7199], ["O", 0.5774, 0.7595, 0.8756], ["O", 0.6576, 0.1692, 0.77], ["O", 0.2499, 0.3761, 0.8193], ["O", 0.8326, 0.661, 0.9624], ["O", 0.5646, 0.9394, 0.8381], ["O", 0.0968, 0.2105, 0.8586], ["O", 0.9168, 0.7254, 0.7275], ["O", 0.7495, 0.8271, 0.7208], ["Si", 0.1226, 0.6475, 0.9438], ["O", 0.4333, 0.5628, 0.9228], ["Si", 0.6127, 0.7345, 0.702], ["O", 0.4075, 0.031, 0.8605], ["Si", 0.8236, 0.7805, 0.7457], ["N", 0.4465, 0.0094, 0.7319], ["O", 0.4662, 0.5215, 0.6349], ["O", 0.9975, 0.5304, 0.9626], ["O", 0.2872, 0.1156, 0.961], ["N", 0.5191, 0.8674, 0.9143], ["Si", 0.3216, 0.542, 0.8134], ["Nb", 0.1698, 0.6385, 0.6557], ["Nb", 0.2528, 0.5316, 0.7183], ["O", 0.2299, 0.3712, 0.9603], ["O", 0.6569, 0.1425, 0.9212], ["O", 0.2477, 0.0399, 0.6677], ["O", 0.6432, 0.649, 0.6772], ["O", 0.5253, 0.4981, 0.8614], ["N", 0.6651, 0.3256, 0.962], ["N", 0.9757, 0.3525, 0.8796], ["Si", 0.6301, 0.6526, 0.6436], ["O", 0.5664, 0.8269, 0.6842], ["O", 0.4987, 0.2757, 0.8853], ["Si", 0.0368, 0.7697, 0.7038], ["O", 0.2434, 0.6028, 0.9424], ["Si", 0.9358, 0.9884, 0.9283], ["Si", 0.1939, 0.7157, 0.8373], ["Si", 0.9489, 0.2837, 0.7052], ["O", 0.25, 0.8687, 0.8221], ["O", 0.5448, 0.492, 0.9637], ["O", 0.5132, 0.213, 0.6992], ["O", 0.8492, 0.2267, 0.9604]]}, "structure_after_r2scan": {"lattice_angstrom": [[9.567, 5.524, 0.0], [-9.567, 5.524, 0.0], [0.0, 0.0, 47.462]], "sites_fractional": [["Ga", 0.0029, 0.5016, 0.5919], ["Ga", 0.1623, 0.83, 0.5924], ["Ga", 0.0124, 0.0085, 0.5946], ["Ga", 0.168, 0.3382, 0.5896], ["Ga", 0.3352, 0.6734, 0.5912], ["Ga", 0.3383, 0.1715, 0.5887], ["Ga", 0.4946, 0.4986, 0.5896], ["Ga", 0.6669, 0.8336, 0.5906], ["Ga", 0.5025, 0.0035, 0.588], ["Ga", 0.6719, 0.3335, 0.5919], ["Ga", 0.8245, 0.6638, 0.5918], ["Ga", 0.8315, 0.1615, 0.5913], ["N", 0.1667, 0.6688, 0.5775], ["N", 0.3294, 0.9976, 0.578], ["N", 0.17, 0.1722, 0.5769], ["N", 0.3346, 0.5064, 0.577], ["N", 0.5035, 0.8359, 0.5766], ["N", 0.5084, 0.34, 0.5773], ["N", 0.6607, 0.6654, 0.5769], ["N", 0.8394, 0.9963, 0.5787], ["N", 0.6692, 0.1692, 0.5761], ["N", 0.8367, 0.5035, 0.5788], ["N", 0.9961, 0.8327, 0.5797], ["N", 0.9978, 0.3329, 0.5781], ["Ga", 0.1665, 0.6671, 0.5366], ["Ga", 0.332, 0.9987, 0.5364], ["Ga", 0.1659, 0.1667, 0.5363], ["Ga", 0.3337, 0.5012, 0.536], ["Ga", 0.5006, 0.8331, 0.536], ["Ga", 0.5022, 0.3348, 0.5361], ["Ga", 0.666, 0.6667, 0.536], ["Ga", 0.8348, 0.9994, 0.5371], ["Ga", 0.6677, 0.1677, 0.5359], ["Ga", 0.834, 0.5006, 0.5371], ["Ga", 0.9992, 0.8337, 0.5376], ["Ga", 0.9992, 0.3333, 0.5367], ["N", 0.0, 0.5, 0.523], ["N", 0.1667, 0.8333, 0.523], ["N", 0.0, 0.0, 0.523], ["N", 0.1667, 0.3333, 0.523], ["N", 0.3333, 0.6667, 0.523], ["N", 0.3333, 0.1667, 0.523], ["N", 0.5, 0.5, 0.523], ["N", 0.6667, 0.8333, 0.523], ["N", 0.5, 0.0, 0.523], ["N", 0.6667, 0.3333, 0.523], ["N", 0.8333, 0.6667, 0.523], ["N", 0.8333, 0.1667, 0.523], ["Ga", 0.0, 0.5, 0.4817], ["Ga", 0.1667, 0.8333, 0.4817], ["Ga", 0.0, 0.0, 0.4817], ["Ga", 0.1667, 0.3333, 0.4817], ["Ga", 0.3333, 0.6667, 0.4817], ["Ga", 0.3333, 0.1667, 0.4817], ["Ga", 0.5, 0.5, 0.4817], ["Ga", 0.6667, 0.8333, 0.4817], ["Ga", 0.5, 0.0, 0.4817], ["Ga", 0.6667, 0.3333, 0.4817], ["Ga", 0.8333, 0.6667, 0.4817], ["Ga", 0.8333, 0.1667, 0.4817], ["N", 0.1667, 0.6667, 0.4682], ["N", 0.3333, 1.0, 0.4682], ["N", 0.1667, 0.1667, 0.4682], ["N", 0.3333, 0.5, 0.4682], ["N", 0.5, 0.8333, 0.4682], ["N", 0.5, 0.3333, 0.4682], ["N", 0.6667, 0.6667, 0.4682], ["N", 0.8333, 1.0, 0.4682], ["N", 0.6667, 0.1667, 0.4682], ["N", 0.8333, 0.5, 0.4682], ["N", 0.0, 0.8333, 0.4682], ["N", 1.0, 0.3333, 0.4682], ["Ga", 0.1667, 0.6667, 0.427], ["Ga", 0.3333, 1.0, 0.427], ["Ga", 0.1667, 0.1667, 0.427], ["Ga", 0.3333, 0.5, 0.427], ["Ga", 0.5, 0.8333, 0.427], ["Ga", 0.5, 0.3333, 0.427], ["Ga", 0.6667, 0.6667, 0.427], ["Ga", 0.8333, 1.0, 0.427], ["Ga", 0.6667, 0.1667, 0.427], ["Ga", 0.8333, 0.5, 0.427], ["Ga", 0.0, 0.8333, 0.427], ["Ga", 1.0, 0.3333, 0.427], ["N", 0.0, 0.5, 0.4135], ["N", 0.1667, 0.8333, 0.4135], ["N", 0.0, 0.0, 0.4135], ["N", 0.1667, 0.3333, 0.4135], ["N", 0.3333, 0.6667, 0.4135], ["N", 0.3333, 0.1667, 0.4135], ["N", 0.5, 0.5, 0.4135], ["N", 0.6667, 0.8333, 0.4135], ["N", 0.5, 0.0, 0.4135], ["N", 0.6667, 0.3333, 0.4135], ["N", 0.8333, 0.6667, 0.4135], ["N", 0.8333, 0.1667, 0.4135], ["Ga", 0.0, 0.5, 0.3723], ["Ga", 0.1667, 0.8333, 0.3723], ["Ga", 0.0, 0.0, 0.3723], ["Ga", 0.1667, 0.3333, 0.3723], ["Ga", 0.3333, 0.6667, 0.3723], ["Ga", 0.3333, 0.1667, 0.3723], ["Ga", 0.5, 0.5, 0.3723], ["Ga", 0.6667, 0.8333, 0.3723], ["Ga", 0.5, 0.0, 0.3723], ["Ga", 0.6667, 0.3333, 0.3723], ["Ga", 0.8333, 0.6667, 0.3723], ["Ga", 0.8333, 0.1667, 0.3723], ["N", 0.1667, 0.6667, 0.3588], ["N", 0.3333, 1.0, 0.3588], ["N", 0.1667, 0.1667, 0.3588], ["N", 0.3333, 0.5, 0.3588], ["N", 0.5, 0.8333, 0.3588], ["N", 0.5, 0.3333, 0.3588], ["N", 0.6667, 0.6667, 0.3588], ["N", 0.8333, 1.0, 0.3588], ["N", 0.6667, 0.1667, 0.3588], ["N", 0.8333, 0.5, 0.3588], ["N", 0.0, 0.8333, 0.3588], ["N", 1.0, 0.3333, 0.3588], ["H", 0.3333, 1.0, 0.3373], ["H", 0.1667, 0.1667, 0.3373], ["H", 0.3333, 0.5, 0.3373], ["H", 0.5, 0.8333, 0.3373], ["H", 0.6667, 0.6667, 0.3373], ["H", 0.6667, 0.1667, 0.3373], ["H", 0.8333, 0.5, 0.3373], ["H", 0.0, 0.8333, 0.3373], ["H", 1.0, 0.3333, 0.3373], ["Ga", 0.9954, 0.4966, 0.001], ["Ga", 0.1692, 0.8308, 0.997], ["Ga", 0.9927, 0.0004, 0.9979], ["Ga", 0.1712, 0.3342, 0.9979], ["Ga", 0.3308, 0.6637, 0.0028], ["Ga", 0.327, 0.1601, 0.0], ["Ga", 0.5037, 0.4981, 0.0012], ["Ga", 0.6616, 0.8281, 0.9989], ["Ga", 0.5, 0.9992, 0.0023], ["Ga", 0.6622, 0.3268, 0.0019], ["Ga", 0.8364, 0.6671, 0.0017], ["Ga", 0.834, 0.1699, 0.9977], ["N", 0.166, 0.665, 0.0137], ["N", 0.3307, 0.996, 0.0137], ["N", 0.1621, 0.1647, 0.0126], ["N", 0.3372, 0.5011, 0.0132], ["N", 0.4968, 0.829, 0.0139], ["N", 0.493, 0.3259, 0.0141], ["N", 0.6687, 0.6674, 0.0142], ["N", 0.8255, 0.9987, 0.0124], ["N", 0.6681, 0.1641, 0.0146], ["N", 0.8305, 0.4974, 0.015], ["N", 0.0043, 0.8375, 0.0119], ["N", 0.0043, 0.3329, 0.0126], ["Ga", 0.1662, 0.6672, 0.0548], ["Ga", 0.3323, 0.9993, 0.0545], ["Ga", 0.1656, 0.1663, 0.0538], ["Ga", 0.3335, 0.4995, 0.0548], ["Ga", 0.5004, 0.833, 0.055], ["Ga", 0.4987, 0.3317, 0.0549], ["Ga", 0.6673, 0.6674, 0.0548], ["Ga", 0.8321, 0.0002, 0.0537], ["Ga", 0.6679, 0.1667, 0.055], ["Ga", 0.833, 0.4998, 0.0553], ["Ga", 0.0015, 0.835, 0.0537], ["Ga", 0.0006, 0.3327, 0.0539], ["N", 0.0, 0.5, 0.0682], ["N", 0.1667, 0.8333, 0.0682], ["N", 0.0, 0.0, 0.0682], ["N", 0.1667, 0.3333, 0.0682], ["N", 0.3333, 0.6667, 0.0682], ["N", 0.3333, 0.1667, 0.0682], ["N", 0.5, 0.5, 0.0682], ["N", 0.6667, 0.8333, 0.0682], ["N", 0.5, 0.0, 0.0682], ["N", 0.6667, 0.3333, 0.0682], ["N", 0.8333, 0.6667, 0.0682], ["N", 0.8333, 0.1667, 0.0682], ["Ga", 0.0, 0.5, 0.1094], ["Ga", 0.1667, 0.8333, 0.1094], ["Ga", 0.0, 0.0, 0.1094], ["Ga", 0.1667, 0.3333, 0.1094], ["Ga", 0.3333, 0.6667, 0.1094], ["Ga", 0.3333, 0.1667, 0.1094], ["Ga", 0.5, 0.5, 0.1094], ["Ga", 0.6667, 0.8333, 0.1094], ["Ga", 0.5, 0.0, 0.1094], ["Ga", 0.6667, 0.3333, 0.1094], ["Ga", 0.8333, 0.6667, 0.1094], ["Ga", 0.8333, 0.1667, 0.1094], ["N", 0.1667, 0.6667, 0.1229], ["N", 0.3333, 1.0, 0.1229], ["N", 0.1667, 0.1667, 0.1229], ["N", 0.3333, 0.5, 0.1229], ["N", 0.5, 0.8333, 0.1229], ["N", 0.5, 0.3333, 0.1229], ["N", 0.6667, 0.6667, 0.1229], ["N", 0.8333, 1.0, 0.1229], ["N", 0.6667, 0.1667, 0.1229], ["N", 0.8333, 0.5, 0.1229], ["N", 0.0, 0.8333, 0.1229], ["N", 1.0, 0.3333, 0.1229], ["Ga", 0.1667, 0.6667, 0.1642], ["Ga", 0.3333, 1.0, 0.1642], ["Ga", 0.1667, 0.1667, 0.1642], ["Ga", 0.3333, 0.5, 0.1642], ["Ga", 0.5, 0.8333, 0.1642], ["Ga", 0.5, 0.3333, 0.1642], ["Ga", 0.6667, 0.6667, 0.1642], ["Ga", 0.8333, 1.0, 0.1642], ["Ga", 0.6667, 0.1667, 0.1642], ["Ga", 0.8333, 0.5, 0.1642], ["Ga", 0.0, 0.8333, 0.1642], ["Ga", 1.0, 0.3333, 0.1642], ["N", 0.0, 0.5, 0.1776], ["N", 0.1667, 0.8333, 0.1776], ["N", 0.0, 0.0, 0.1776], ["N", 0.1667, 0.3333, 0.1776], ["N", 0.3333, 0.6667, 0.1776], ["N", 0.3333, 0.1667, 0.1776], ["N", 0.5, 0.5, 0.1776], ["N", 0.6667, 0.8333, 0.1776], ["N", 0.5, 0.0, 0.1776], ["N", 0.6667, 0.3333, 0.1776], ["N", 0.8333, 0.6667, 0.1776], ["N", 0.8333, 0.1667, 0.1776], ["Ga", 0.0, 0.5, 0.2189], ["Ga", 0.1667, 0.8333, 0.2189], ["Ga", 0.0, 0.0, 0.2189], ["Ga", 0.1667, 0.3333, 0.2189], ["Ga", 0.3333, 0.6667, 0.2189], ["Ga", 0.3333, 0.1667, 0.2189], ["Ga", 0.5, 0.5, 0.2189], ["Ga", 0.6667, 0.8333, 0.2189], ["Ga", 0.5, 0.0, 0.2189], ["Ga", 0.6667, 0.3333, 0.2189], ["Ga", 0.8333, 0.6667, 0.2189], ["Ga", 0.8333, 0.1667, 0.2189], ["N", 0.1667, 0.6667, 0.2324], ["N", 0.3333, 1.0, 0.2324], ["N", 0.1667, 0.1667, 0.2324], ["N", 0.3333, 0.5, 0.2324], ["N", 0.5, 0.8333, 0.2324], ["N", 0.5, 0.3333, 0.2324], ["N", 0.6667, 0.6667, 0.2324], ["N", 0.8333, 1.0, 0.2324], ["N", 0.6667, 0.1667, 0.2324], ["N", 0.8333, 0.5, 0.2324], ["N", 0.0, 0.8333, 0.2324], ["N", 1.0, 0.3333, 0.2324], ["H", 0.3333, 1.0, 0.2539], ["H", 0.1667, 0.1667, 0.2539], ["H", 0.3333, 0.5, 0.2539], ["H", 0.5, 0.8333, 0.2539], ["H", 0.6667, 0.6667, 0.2539], ["H", 0.6667, 0.1667, 0.2539], ["H", 0.8333, 0.5, 0.2539], ["H", 0.0, 0.8333, 0.2539], ["H", 1.0, 0.3333, 0.2539], ["N", 0.5202, 0.1344, 0.8146], ["O", 0.6813, 0.6373, 0.7599], ["O", 0.3833, 0.9712, 0.9144], ["O", 0.0276, 0.1877, 0.711], ["O", 0.1285, 0.8424, 0.7688], ["O", 0.977, 0.1164, 0.9089], ["Si", 0.5824, 0.6498, 0.852], ["O", 0.8128, 0.4062, 0.9199], ["O", 0.4364, 0.8788, 0.7821], ["Nb", 0.7334, 0.1994, 0.652], ["Nb", 0.6965, 0.4971, 0.9461], ["O", 0.7941, 0.2071, 0.7226], ["Nb", 0.6239, 0.1959, 0.7317], ["O", 0.2846, 0.2926, 0.6682], ["O", 0.1707, 0.1017, 0.7484], ["N", 0.0859, 0.0347, 0.6328], ["Si", 0.7546, 0.2696, 0.942], ["O", 0.1846, 0.3795, 0.9082], ["O", 0.1966, 0.8794, 0.7155], ["O", 0.2492, 0.0914, 0.8993], ["Nb", 0.2911, 0.8528, 0.7552], ["O", 0.5062, 0.9893, 0.9647], ["N", 0.2686, 0.3788, 0.7376], ["Nb", 0.5976, 0.3017, 0.7897], ["N", 0.2615, 0.526, 0.676], ["O", 0.7594, 0.4506, 0.8051], ["N", 0.2951, 0.1517, 0.8418], ["O", 0.372, 0.2124, 0.6257], ["O", 0.7891, 0.8544, 0.9181], ["Si", 0.1186, 0.2122, 0.7409], ["N", 0.1837, 0.8085, 0.9571], ["O", 0.2663, 0.6859, 0.7398], ["O", 0.08, 0.6203, 0.9123], ["O", 0.1936, 0.3688, 0.6272], ["N", 0.0735, 0.083, 0.8057], ["Si", 0.1783, 0.2055, 0.8314], ["O", 0.631, 0.3516, 0.7469], ["O", 0.2888, 0.0534, 0.7902], ["O", 0.6546, 0.536, 0.9086], ["O", 0.1304, 0.8065, 0.6326], ["O", 0.2222, 0.6063, 0.8173], ["Si", 0.0962, 0.9091, 0.6515], ["O", 0.4801, 0.6131, 0.7211], ["Nb", 0.456, 0.8817, 0.8757], ["Nb", 0.4968, 0.8622, 0.651], ["O", 0.3326, 0.8332, 0.674], ["O", 0.7532, 0.6364, 0.6283], ["O", 0.7399, 0.6925, 0.8392], ["Nb", 0.5934, 0.0082, 0.8033], ["O", 0.5235, 0.0068, 0.6263], ["Si", 0.3034, 0.4329, 0.6523], ["N", 0.7579, 0.4639, 0.8662], ["Nb", 0.3884, 0.0126, 0.6948], ["O", 0.7017, 0.3198, 0.6297], ["Si", 0.3369, 0.0396, 0.8235], ["Si", 0.9285, 0.0505, 0.7855], ["O", 0.4711, 0.6362, 0.8285], ["Nb", 0.2251, 0.9785, 0.934], ["Si", 0.2466, 0.1613, 0.6474], ["Si", 0.5217, 0.9956, 0.932], ["O", 0.6099, 0.7775, 0.9617], ["O", 0.779, 0.0305, 0.7968], ["Nb", 0.8338, 0.5833, 0.8361], ["N", 0.9262, 0.9072, 0.7692], ["Nb", 0.4785, 0.5006, 0.7603], ["N", 0.2951, 0.7308, 0.8677], ["Si", 0.058, 0.2567, 0.8899], ["O", 0.9008, 0.2968, 0.6758], ["Nb", 0.9438, 0.4858, 0.887], ["Si", 0.6031, 0.4338, 0.8813], ["Si", 0.123, 0.9977, 0.7776], ["Si", 0.3584, 0.1394, 0.8743], ["Si", 0.2706, 0.4672, 0.9359], ["O", 0.9949, 0.8339, 0.6778], ["N", 0.0174, 0.6279, 0.8471], ["O", 0.0624, 0.6484, 0.6875], ["N", 0.4701, 0.3682, 0.7851], ["O", 0.9976, 0.1887, 0.764], ["O", 0.951, 0.0191, 0.9616], ["O", 0.3827, 0.5689, 0.7806], ["N", 0.3376, 0.7113, 0.6303], ["N", 0.8053, 0.1242, 0.6296], ["O", 0.0428, 0.5235, 0.6305], ["O", 0.0378, 0.9115, 0.9243], ["Nb", 0.5922, 0.7422, 0.9231], ["O", 0.6269, 0.7891, 0.6309], ["O", 0.5708, 0.0475, 0.6756], ["O", 0.0577, 0.4282, 0.7202], ["O", 0.58, 0.747, 0.8767], ["O", 0.6498, 0.1618, 0.7709], ["O", 0.2477, 0.3716, 0.8198], ["O", 0.8321, 0.6567, 0.9628], ["O", 0.5596, 0.9308, 0.8386], ["O", 0.1018, 0.213, 0.8603], ["O", 0.9194, 0.7218, 0.7282], ["O", 0.7487, 0.821, 0.7217], ["Si", 0.1255, 0.6408, 0.9456], ["O", 0.4289, 0.5576, 0.9242], ["Si", 0.6133, 0.7274, 0.7025], ["O", 0.4028, 0.0258, 0.8618], ["Si", 0.8239, 0.7752, 0.7465], ["N", 0.4467, 0.0037, 0.7325], ["O", 0.4683, 0.5185, 0.6355], ["O", 0.9951, 0.5254, 0.9635], ["O", 0.2869, 0.1078, 0.962], ["N", 0.5269, 0.8657, 0.9145], ["Si", 0.3223, 0.5376, 0.8136], ["Nb", 0.1734, 0.634, 0.6565], ["Nb", 0.2557, 0.5253, 0.719], ["O", 0.232, 0.3588, 0.9615], ["O", 0.6529, 0.141, 0.9211], ["O", 0.2474, 0.0353, 0.6679], ["O", 0.6473, 0.6461, 0.6774], ["O", 0.5222, 0.4869, 0.8612], ["N", 0.6649, 0.3236, 0.9627], ["N", 0.9643, 0.3388, 0.881], ["Si", 0.6323, 0.6498, 0.6438], ["O", 0.5651, 0.8195, 0.6848], ["O", 0.5022, 0.2714, 0.8865], ["Si", 0.0375, 0.7654, 0.7041], ["O", 0.2481, 0.5963, 0.9495], ["Si", 0.9386, 0.9807, 0.9286], ["Si", 0.1942, 0.7091, 0.8387], ["Si", 0.9458, 0.2757, 0.7068], ["O", 0.2435, 0.8624, 0.8244], ["O", 0.547, 0.4885, 0.9642], ["O", 0.5115, 0.2064, 0.6994], ["O", 0.8447, 0.2213, 0.9604]]}, "definitions": "The barrier for holes is the channel's valence edge less the insulator's, and that for electrons is the insulator's conduction edge less the channel's. By our own rule, the glass's valence edge passes over one filled level for every 20 anions, which in oxides usually puts it 0.2 to 0.7 eV under the highest, and with nitrogen can put it further. Its conduction edge passes over up to as many empty levels that are spread over fewer than ten atoms.", "run_times": ["r²SCAN and HSE06 on the channel's crystal (4 atoms): 11 s on 16 vCPUs (Intel Xeon).", "melt, quench and vibrations of the glass with PET-MAD, 6 runs (111 atoms): 1,052 to 2,644 s each on 4 vCPUs (AMD EPYC, Intel Xeon).", "r²SCAN relaxation of the glass in the DFT code, 6 runs (111 atoms): 188 to 698 s each on 16 vCPUs (AMD EPYC).", "levels of the glass in the DFT code, once with HSE06 and twice with dielectric-dependent PBE0, 6 runs (111 atoms): 223 to 380 s each on 16 vCPUs (AMD EPYC).", "melt and quench of the insulator on the channel with PET-MAD, 10 runs (296 atoms): 848 to 4,477 s each on 16 vCPUs (AMD EPYC, Intel Xeon).", "r²SCAN relaxation of the stack in the DFT code, 10 runs (386 atoms): 405 to 995 s each on 16 vCPUs (AMD EPYC, Intel Xeon)."]}